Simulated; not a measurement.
{"formula": "AgIr(SO4)2", "space_group": "C2/m", "property": "band gap", "method": {"name": "HSE06, without phonons or spin–orbit coupling, but for the values that name the coupling", "program": "dft", "known_error": "We have no test on such crystals, and in our tests on nine compounds of Pd, Pt or Ir without moments, none an oxide, fluoride or chloride, HSE06 missed the measured gap by 0.3 eV on average, either way."}, "notes": ["If this gap lies between the filled and the empty d levels of Ir, excitations within that shell can absorb light far below it.", "The change that spin–orbit coupling makes to the gap is from HSE06 made self-consistent with it.", "Coordinates of k are in the reciprocal axes of the conventional cell."], "structure": {"cell": {"a": 7.971, "b": 5.164, "c": 7.334, "beta": 93.21}, "sites": [["Ag", "2a", 0, 0, 0], ["Ir", "2c", 0, 0, 0.5], ["S", "4i", 0.3666, 0, 0.7143], ["O", "4i", 0.2544, 0, 0.5464], ["O", "4i", 0.2884, 0, 0.8865], ["O", "8j", 0.0209, 0.2643, 0.2932]], "relaxed_in": "r²SCAN", "starting_structure": "a calculated one, made by putting other elements into a structure from the Materials Project or the Crystallography Open Database and relaxing it with the learned potential PET-OMat"}, "values": {"band_gap_eV": 3.63, "gap_type": "indirect, but nearly direct", "valence_top_at": "zone-boundary point k = (0.5, 0.5, 0)", "conduction_bottom_at": "zone-boundary point k = (0.5, 0.5, −0.5)", "least_direct_gap_eV": 3.64, "least_direct_gap_at": "zone-boundary point k = (0.5, 0.5, 0)", "band_gap_with_spin_orbit_eV": 3.64, "gap_type_with_spin_orbit": "direct, or nearly so", "least_direct_gap_with_spin_orbit_eV": 3.64}, "ground_state": {"method": "r²SCAN", "program": "dft", "energy_above_hull_meV_per_atom": 0, "band_gap_eV": 2.18, "band_gap_with_spin_orbit_eV": 2.17, "magnetic_order": "none"}, "run_times": {"this_property": ["HSE06 single point with band energies, 2 runs (12 atoms): 17 s (30 k-points, bands at 3 k-points) and 19 s (64 k-points, bands at 5 k-points) on 16 vCPUs (AMD EPYC).", "HSE06+SOC single point with band energies (12 atoms, 30 k-points, bands at 3 k-points): 45 s on 16 vCPUs (AMD EPYC).", "Together these used 22 vCPU-minutes."]}}